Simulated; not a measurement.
{"what": "The least recoil energy that knocks TiCl₄ off a surface, as in sputtering and in the ion step of plasma atomic layer etching", "surface": "bare TiN(100), then modified (N replaced by 3 Cl: 2 in the cell, or 2.8 per nm²)", "kick": "It's given to the group TiCl₄, led by its Ti, with ligands that it shared with its neighbours, along the outward normal. All its atoms get the same velocity, whereas a real collision usually hits one. Of a recoil of the Ti alone, only 25% would be the motion of the group as a whole, so its threshold could be quite different.", "series": "Other records change the material, its ending, the modifier, its coverage, the kicked atoms or the angle.", "method": "Born–Oppenheimer molecular dynamics in plane-wave PAW DFT, with r²SCAN in VASP, a cutoff of 400 eV and no dipole correction. It has a shifted 2×2 mesh, Gaussian smearing of 0.2 eV, whose free energy it follows, and the PAW files Cl, N and Ti_pv.", "search": "The kicked atoms are given one common velocity, and the rest start still, at 0 K. Velocity Verlet moves them on VASP's forces, with no thermostat and a time step that keeps each move under about 0.1 Å. As bonds stretch, the electrons are solved again from spin-polarised starts, and a lower state is taken. A trial near the threshold then goes back to about where that state became the lower. The energy that it still gains is added to the outward motion of the kicked atoms and their ligands. A trial ends once the leading atom has turned back, or has come clear, with whatever it carries, by 2.5 Å more than the covalent radii's sum and at least 4 Å, or by 0.8 Å less once it's over the whole slab and pulled by under 0.2 eV/Å. One that does neither in 1.6 ps or 700 steps, or that nears the slab's next image, counts as not leaving. One that is clear counts as leaving if it has energy to spare. That is its kinetic energy along the normal, less the binding that remains and the numerical drift of the total energy, of which a hot molecule, or one with atoms that weren't kicked, is charged only its rise's share. The binding comes from the slab and the fragment calculated apart, each neutral and as it stands. Kicks are tried until one that takes it off and one that doesn't lie within 6%. That assumes that a stronger kick never does less, which can fail where the atom runs into others or can take them with it. Where that seemed likely, a weaker kick was tried too.", "limits": "This is one site and one direction, and counts only the first flight. What leaves is taken to be neutral, and the electrons stay in their lowest state that was found. Their total spin is free to change, which a real flight may be too quick for, and would then cost more. There are no vibrations, which would spread the threshold, and no spin–orbit coupling, which would lower it for a heavy open-shell atom. It isn't the ion energy at which sputtering begins, since an ion passes on only part of its energy, and that has to be turned outwards.", "check_against_measurements": "Three thresholds in r²SCAN were checked against electron-beam damage. A threshold's largest part is the energy to free an atom, which was checked by 24 elements' cohesive energies, without zero-point or spin–orbit terms. In r²SCAN those are a mean of 0.36 eV (6%) off, and the differences between elements 0.51 eV (25%), of which 94% have the right sign. The three thresholds meet the marks that were set beforehand, and those differences miss theirs, of 20%. Neither check has a surface of this sort, so it's unchecked.", "slab": "Ti₃₂Cl₆N₃₀, over 71 Å². The slab was cut from the bulk crystal, with 4 atomic layers. The lowest 2 are held at the bulk's places. The modified layer is the lowest, in r²SCAN+rVV10 in our DFT code, of those that learned potentials proposed after 7,235 trial structures. A plasma leaves a layer that is less ordered, and often thicker. Its lattice is r²SCAN+rVV10's, from our DFT code. Its free atoms were relaxed in r²SCAN in VASP, to a largest force of 0.03 eV/Å.", "threshold_in_r²SCAN": {"eV": 8.24, "between_eV": [8.144, 8.415], "found": "where the spare energy vanishes, by interpolation", "the_Ti_leaves_just_above_it_as": "TiCl₄", "ratio_to_the_frozen_removal_energy": 1.11}, "the_kicked_atoms": {"about": "In r²SCAN, before the kick. Bonds are judged by distance, up to 1.25 times the covalent radii's sum, but none is counted between a compound's cations, and only one for an H on a non-metal. Bader's charges scatter by about 0.1 e between like atoms.", "kicked_mass_Da": 189.7, "depth_of_the_Ti_under_the_highest_atom_Å": 0.48, "bonds_to_the_rest_Å": {"Ti–N": [1.98], "Cl–Ti": [2.48, 2.49, 2.5, 2.54]}, "bonds_within_the_group_Å": {"Ti–Cl": [2.37, 2.38, 2.38, 2.38]}, "Bader_charges_e": {"the_kicked_Ti": 1.74, "the_whole_group": -0.87, "mean_of_the_atoms_that_hold_it": {"N": -1.85, "Ti": 1.76}}}, "frozen_removal_energy": {"about": "The energy to take the kicked atoms far away with every atom frozen, theirs and the slab's, as single points on the r²SCAN structure. The slab and the free atoms are each neutral, and each the lowest that a few starting spins led to. The other methods start from r²SCAN's electronic states, and only rVV10 has long-range dispersion. Nothing relaxes, so it's more than a desorption energy.", "eV": {"r²SCAN": 7.43, "r²SCAN+rVV10": 8.18, "PBEsol": 7.32, "RPBE": 5.4}, "the_methods": "agree that it costs energy", "spread_eV": 2.77, "spread_%_of_r²SCAN's": 37.3, "moments_in_r²SCAN_μB": {"free TiCl₄": 0, "the slab that is left": 0.0}}, "trials_in_r²SCAN": [{"kick_eV": 7.719, "outcome": "TiCl₄ comes clear, but would fall back", "after_fs": 477, "steps_calculated": 186, "highest_rise_of_the_group's_centre_Å": 3.01, "binding_that_remains_eV": 0.38, "spare_eV": -0.37, "drift_of_the_total_energy_%_of_the_kick": 4.1}, {"kick_eV": 8.144, "outcome": "TiCl₄ comes clear, but would fall back", "after_fs": 297, "steps_calculated": 107, "highest_rise_of_the_group's_centre_Å": 3.69, "kinetic_energy_along_the_normal_eV": 0.67, "binding_that_remains_eV": 0.83, "spare_eV": -0.21, "gained_by_changes_of_spin_state_eV": 0.05, "drift_of_the_total_energy_%_of_the_kick": 1.7}, {"kick_eV": 8.415, "outcome": "TiCl₄ leaves", "after_fs": 174, "steps_calculated": 63, "highest_rise_of_the_group's_centre_Å": 2.91, "kinetic_energy_along_the_normal_eV": 1.38, "binding_that_remains_eV": 0.96, "spare_eV": 0.36, "gained_by_changes_of_spin_state_eV": 0.04, "drift_of_the_total_energy_%_of_the_kick": 1.4}, {"kick_eV": 10.71, "outcome": "TiCl₄ leaves", "after_fs": 120, "steps_calculated": 50, "highest_rise_of_the_group's_centre_Å": 2.95, "kinetic_energy_along_the_normal_eV": 4.35, "binding_that_remains_eV": 1.06, "spare_eV": 3.25, "gained_by_changes_of_spin_state_eV": 0.05, "drift_of_the_total_energy_%_of_the_kick": 0.6}], "the_slowest_flight_that_left": {"about": "In r²SCAN, after the kick of 8.415 eV. The rise, the kinetic energy and the pull are along the normal, for the centre of mass of the kicked atoms with any ligands that hung on them, less any that have broken away. Their moment is that within the PAW spheres, which hold only part of it.", "columns": ["fs", "rise_Å", "kinetic_energy_eV", "the_cell's_potential_energy_eV", "pull_back_eV_per_Å", "moment_μB"], "rows": [[19.22, 0.53, 6.28, 1.96, 5.13, 0.0], [41.68, 1.04, 4.1, 3.95, 3.59, 0.27], [66.94, 1.51, 2.71, 5.25, 2.63, 0.15], [100.62, 2.01, 1.78, 5.97, 1.05, 0.34], [139.92, 2.51, 1.49, 4.98, 0.4, 0.48]], "hardest_pull_eV_per_Å": 5.32, "at_a_rise_of_Å": 0.46, "as_TiCl₄_comes_clear": {"angle_from_the_normal_deg": 1, "kinetic_energy_of_its_sideways_motion_eV": 0.0, "kinetic_energy_of_its_rotation_and_vibration_eV": 0.74, "kinetic_energy_of_the_slab_eV": 0.94, "largest_move_of_an_atom_of_the_slab_Å": 1.5}}, "tests_of_the_method": {"The frozen removal energy in r²SCAN on a shifted 4×4 mesh": {"eV": 7.4, "difference_eV": -0.04, "difference_%": -0.5}}, "structure": {"about": "In Å, with atoms counted from 0.", "cell": [[8.449, 0.0, 0.0], [0.0, 8.449, 0.0], [0.0, 0.0, 22.9]], "symbols": ["Ti", "Ti", "Ti", "Ti", "Ti", "Ti", "Ti", "Ti", "N", "N", "N", "N", "N", "N", "N", "N", "Ti", "Ti", "Ti", "Ti", "Ti", "Ti", "Ti", "Ti", "N", "N", "N", "N", "N", "N", "N", "N", "Ti", "Ti", "Ti", "Ti", "N", "N", "N", "Ti", "Ti", "Ti", "Ti", "N", "N", "Ti", "Ti", "Ti", "Ti", "N", "N", "N", "Ti", "Ti", "Ti", "Ti", "N", "N", "N", "N", "N", "N", "Cl", "Cl", "Cl", "Cl", "Cl", "Cl"], "positions": [[2.112, 4.224, 2.0], [4.224, 6.336, 2.0], [2.112, 0.0, 2.0], [4.224, 2.112, 2.0], [6.336, 4.224, 2.0], [0.0, 6.336, 2.0], [6.336, 0.0, 2.0], [0.0, 2.112, 2.0], [4.224, 4.224, 2.0], [6.336, 6.336, 2.0], [4.224, 0.0, 2.0], [6.336, 2.112, 2.0], [0.0, 4.224, 2.0], [2.112, 6.336, 2.0], [0.0, 0.0, 2.0], [2.112, 2.112, 2.0], [4.224, 4.224, 4.112], [6.336, 6.336, 4.112], [4.224, 0.0, 4.112], [6.336, 2.112, 4.112], [0.0, 4.224, 4.112], [2.112, 6.336, 4.112], [0.0, 0.0, 4.112], [2.112, 2.112, 4.112], [6.336, 4.224, 4.112], [0.0, 6.336, 4.112], [6.336, 0.0, 4.112], [0.0, 2.112, 4.112], [2.112, 4.224, 4.112], [4.224, 6.336, 4.112], [2.112, 0.0, 4.112], [4.224, 2.112, 4.112], [6.408, 4.238, 6.154], [-0.006, 6.291, 6.302], [2.04, 4.237, 6.322], [4.233, 6.3, 6.488], [2.115, 6.333, 6.288], [4.241, 4.239, 6.323], [6.335, 6.326, 6.311], [0.067, 8.499, 8.275], [2.013, 6.33, 8.422], [4.091, 4.209, 8.468], [6.431, 6.574, 8.45], [4.234, 6.318, 8.534], [-0.003, 4.216, 6.206], [6.331, -0.003, 6.28], [0.0, 2.151, 6.14], [2.119, -0.016, 6.239], [4.227, 2.162, 6.247], [2.104, 2.116, 6.272], [4.223, -0.009, 6.274], [6.344, 2.134, 6.267], [4.152, -2.065, 10.51], [2.176, 2.119, 8.324], [4.166, 0.013, 8.409], [6.227, 1.955, 8.296], [2.087, 0.014, 8.323], [4.213, 2.108, 8.335], [0.009, 0.008, 6.234], [-0.008, -1.906, 8.301], [2.186, 4.182, 8.337], [-2.102, 8.497, 8.409], [6.772, 4.164, 8.895], [6.477, -1.916, 10.987], [4.173, -4.404, 10.955], [0.174, 1.801, 9.97], [1.811, -2.123, 10.893], [4.073, 0.28, 10.897]], "held_atoms": [0, 1, 2, 3, 4, 5, 6, 7, 8, 9, 10, 11, 12, 13, 14, 15, 16, 17, 18, 19, 20, 21, 22, 23, 24, 25, 26, 27, 28, 29, 30, 31], "kicked_atoms": [52, 66, 63, 67, 64], "direction_of_the_kick": [0, 0, 1], "moves_of_over_0.2_Å_by_the_end_of_the_trial_at_8.415_eV": {"Ti 35": [0.0, 0.02, -0.32], "Ti 41": [0.23, -0.1, -0.19], "Ti 52": [0.01, -0.01, 3.47], "Ti 54": [0.05, 0.05, -0.2], "Ti 55": [0.11, 0.11, 0.25], "Cl 62": [-0.75, 0.19, 1.28], "Cl 63": [-0.04, -0.05, 3.06], "Cl 64": [0.04, 0.02, 2.51], "Cl 66": [0.07, 0.0, 2.87], "Cl 67": [0.07, -0.02, 2.46]}}, "run_times": ["r²SCAN relaxation in VASP (68 atoms): 1,006 s on 32 vCPUs (Intel Xeon).", "single point in VASP (r²SCAN), 8 runs (63 to 68 atoms): 207 to 603 s each on 32 vCPUs (AMD EPYC, Intel Xeon).", "single points of a free atom or molecule in VASP, in several spin states (r²SCAN), 5 runs (5 atoms): 128 to 431 s each on 16 vCPUs (AMD EPYC).", "a leg of a r²SCAN trajectory in VASP, 13 runs (68 atoms): 2,164 to 6,891 s each on 32 vCPUs (AMD EPYC, Intel Xeon).", "single points in VASP (r²SCAN, r²SCAN+rVV10, PBEsol, RPBE), 2 runs (63 to 68 atoms): 268 to 373 s each on 32 vCPUs (AMD EPYC).", "single points of a free atom or molecule in VASP, in several spin states (r²SCAN, r²SCAN+rVV10, PBEsol, RPBE) (5 atoms): 244 s on 16 vCPUs (AMD EPYC).", "r²SCAN single point in VASP, with Bader's charges by critic2 (68 atoms): 271 s on 32 vCPUs (AMD EPYC)."]}